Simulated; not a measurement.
{"formula": "MoCr4", "space_group": "I4/m", "property": "magnetocrystalline anisotropy and orbital moments", "method": {"name": "r²SCAN with spin–orbit coupling, in the projected form, by second variation, summed by tetrahedra, without the spins' canting", "program": "dft", "known_error": "On 20 ferromagnetic metals in our tests, given their measured structures and orders, it had the measured easy direction for 16 and the anisotropy constant within a factor of two for 10, but another order can reverse its sign. r²SCAN has no unique form for spins that can tilt. On 60 random magnets with small cells, in the DFT code but with smearing, older PAW data and coarser k-meshes, the spin–orbit part in its multicollinear form, which we trust less, differed from the projected form's by a median of 21%, and had the other sign for 6."}, "notes": ["The anisotropy is for 0 K, and includes the dipolar energy. We haven't tested the orbital moments against measurements.", "The remaining notes are on the crystal's structure and ground state.", "r²SCAN puts the magnetic metals Cr, Fe and Co too low in energy beside many of their compounds, so one that has been made can seem unstable, most of all where that element is among its competing phases.", "r²SCAN can give a metal moments that are too large, or that the real one lacks, and can choose the wrong order."], "structure": {"cell": {"a": 6.691, "c": 3.008}, "sites": [["Mo", "2a", 0, 0, 0], ["Cr", "8h", 0.2, 0.4033, 0]], "relaxed_in": "r²SCAN", "starting_structure": "a calculated one from the Alexandria database"}, "values": {"anisotropy_constant_MJ_per_m3": 0.11, "anisotropy_energy_meV_per_magnetic_atom": 0.012, "easy_axis": "c", "direction_is_clear_of_the_k_point_error": true, "orbital_moments_μB": {"spins along c": {"Mo": -0.007, "Cr": -0.012}, "spins along a": {"Mo": -0.005, "Cr": -0.012}}}, "ground_state": {"method": "r²SCAN", "program": "dft", "energy_above_hull_meV_per_atom": 97, "magnetic_order": "antiferromagnetic"}, "notes_on_the_results": {"notes": ["In the calculated order, spins are opposed in all of the Cr–Cr pairs at 2.59 Å and in all at 2.63 Å. The real crystal's pattern can be another.", "Spin–orbit coupling is added to the collinear state by second variation. In r²SCAN the spin moments within atomic spheres are Mo ±1.07, Cr ±2.33 μB. The magnetic atoms are taken to be those of Cr.", "The easy axis is c. Spins at right angles to it, along a, cost 0.0121 meV per magnetic atom more, so K = 0.115 MJ/m³, to within about 0.008 from the k-points and how they are summed.", "In meV per magnetic atom, the energy along a less that along c is made of +0.0113 from spin–orbit coupling in second variation with smearing, +0.0004 from removing the smearing and +0.0004 from the dipolar fields between the atoms (without a sample's shape). Half the change in each element's spin–orbit energy is Mo +0.0228, Cr −0.0115. That splits what two elements cause together equally between them, and would add up to the first part if second order were exact.", "Orbital moments are means over a site's atoms, projected on orthogonalised (Löwdin) atomic orbitals, in second variation, and positive where parallel to the atom's spin.", "The dipolar part is summed over the spin density of the run without spin–orbit coupling. It leaves out each atom's field on itself, taking an atom to be all the points that lie nearest to it. With touching spheres as the atoms, it would be +0.0001 meV per magnetic atom, in place of +0.0004.", "In its projected form, r²SCAN sees the spin density only along the direction that is being tested, so a tilt of the spins away from that direction has no exchange field. Symmetry lets the spins cant when they lie along some of these directions. The projected form leaves out the energy of that canting, which can exceed the whole anisotropy, and reverse its sign.", "The finest k-mesh has 2,592 points. The directions' energies are summed on it by tetrahedra, which have no smearing but converge more slowly with the k-mesh. The density, the spin and orbital moments and the elements' shares have a Gaussian smearing of 0.1 eV. The PAW data and the cutoff, of 528 eV, are the defaults of the DFT code."]}, "run_times": {"this_property": ["r²SCAN single point (10 atoms, 324 k-points, spin-polarised): 11 s on 4 vCPUs (Intel Xeon).", "NumPy and SciPy, dipolar sum over the spin density: 3 s on 4 vCPUs (Intel Xeon).", "r²SCAN single point with force-theorem magnetic anisotropy, continued from the converged state (10 atoms, 324 k-points, 2,592-point k-mesh for the non-self-consistent bands, spin-polarised): 4.6 min on 4 vCPUs (Intel Xeon).", "Together these used 19 vCPU-minutes."]}}